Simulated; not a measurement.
{"material": "amorphous Si₆₅Na₃₅ oxide", "nominal_atomic_percent": {"Na": 14.14, "O": 59.6, "Si": 26.26}, "how_its_cells_were_made": "The learned potential PET-MAD-S 1.6 cooled 6 melts of about 99 atoms (starting temperature 3800 to 4200 K) at 84 to 93 K/ps, with its pressure corrected to DFT's, to 45% of their starting temperature, and then to 300 K in a few ps. VASP, in r²SCAN+rVV10 without spin, then relaxed each glass's atoms and volume at 0 K. Springs kept the hot anions from pairing. So fast a quench leaves more disorder than a real glass has, and the composition may really crystallise or unmix.", "cell": "Number 6 of 6. One cell's values scatter about the glass's.", "atoms_in_the_cell": {"Na": 14, "O": 59, "Si": 26}, "structure": {"method": "A learned potential's quench, last relaxed in r²SCAN+rVV10 by our DFT code.", "cubic_cell_side_angstrom": 11.346, "positions_angstrom": {"Na": [[3.94, 7.16, 2.6], [2.75, 1.76, 2.31], [2.93, 2.26, 5.84], [4.98, 3.22, 8.41], [7.63, 6.49, 2.67], [0.24, 6.27, 3.28], [7.35, 8.19, 8.26], [3.13, 5.38, 5.69], [7.71, 3.38, 0.45], [3.57, 8.23, 9.57], [5.6, 4.2, 4.03], [2.25, 2.79, 9.21], [9.52, 2.57, 8.15], [5.14, 0.39, 1.39]], "O": [[10.9, 7.82, 7.98], [5.67, 6.69, 3.98], [1.84, 9.7, 0.22], [7.64, 10.08, 9.27], [9.03, 6.4, 9.2], [5.33, 0.12, 9.3], [0.05, 5.33, 0.91], [0.87, 6.19, 6.36], [8.6, 9.11, 4.91], [2.69, 9.29, 2.71], [6.05, 9.13, 5.11], [4.18, 9.88, 7.48], [1.22, 7.51, 1.45], [3.39, 3.38, 3.87], [9.8, 0.88, 11.06], [6.97, 4.98, 8.29], [7.5, 11.33, 4.27], [6.98, 7.64, 0.75], [9.33, 6.72, 5.81], [6.95, 9.34, 2.67], [10.28, 4.37, 6.67], [0.12, 5.35, 8.73], [10.12, 0.12, 3.74], [5.99, 9.99, 0.15], [1.91, 8.52, 7.08], [3.53, 1.27, 7.8], [9.7, 7.39, 3.25], [2.93, 10.54, 9.48], [7.21, 0.77, 10.98], [7.48, 4.19, 2.63], [2.31, 6.08, 10.92], [5.68, 7.52, 9.69], [7.74, 4.62, 5.86], [3.19, 0.71, 0.4], [11.27, 7.24, 10.5], [0.93, 0.56, 10.39], [6.47, 6.87, 6.52], [9.87, 3.41, 1.89], [11.16, 8.42, 5.36], [4.07, 7.71, 5.91], [8.73, 2.32, 4.08], [2.93, 10.02, 5.21], [0.21, 0.9, 1.65], [2.38, 5.83, 3.52], [0.13, 9.73, 2.29], [1.07, 3.62, 2.59], [3.93, 4.1, 10.16], [1.55, 3.71, 7.13], [9.71, 4.7, 4.13], [0.29, 2.87, 0.06], [8.79, 3.74, 9.8], [4.12, 0.17, 3.31], [8.53, 10.01, 0.71], [1.49, 0.12, 3.71], [3.21, 4.35, 1.4], [8.32, 0.95, 1.94], [5.15, 4.49, 6.42], [4.78, 6.17, 0.47], [7.12, 5.47, 10.81]], "Si": [[10.62, 6.7, 9.11], [5.6, 7.55, 5.3], [6.49, 5.24, 6.77], [3.61, 5.08, 11.34], [6.57, 10.82, 10.1], [0.52, 7.77, 6.67], [7.27, 9.71, 4.23], [0.12, 11.22, 2.91], [0.01, 3.79, 1.39], [7.13, 9.22, 1.05], [0.45, 4.83, 7.21], [3.3, 9.06, 6.41], [9.7, 7.92, 4.72], [6.09, 6.74, 10.99], [8.66, 0.82, 3.53], [8.51, 0.27, 0.47], [2.31, 11.11, 10.86], [1.47, 9.08, 1.66], [8.86, 3.68, 3.17], [8.05, 5.09, 9.52], [2.94, 10.61, 3.72], [0.9, 6.51, 0.22], [9.26, 5.12, 5.63], [3.98, 11.23, 8.43], [2.57, 4.37, 2.94], [11.31, 1.28, 0.1]]}}, "density": {"method": "The volume that VASP's r²SCAN+rVV10 gave after the learned potential's quench.", "known_error": "It was 4% from the measured density (root mean square) in 45 oxide glasses and dense films.", "g_per_cm3": 2.27}, "thermal_conductivity": {"method": "Calculated by the harmonic theory of Allen and Feldman, in r²SCAN+rVV10 without spin, by our plane-wave PAW DFT code. That relaxed the cell's atoms again at its volume, to 0.003 eV/Å, and found its force constants by perturbation theory, at 500 eV and Γ. They were interpolated to 4×4×4 wavevectors, with the long-ranged forces of the Born charges. A mode's diffusivity sums its couplings to the others by the heat flux, and we gave that sum's delta function a Gaussian's standard deviation of 1.3 meV, which is four spacings of the lower half of the modes. The modes have Bose–Einstein statistics, and the structure is frozen at every temperature. Anharmonicity, the long free paths of sound waves, any electrons' heat and a film's interfaces are left out.", "known_error": "It usually reads low, and it failed its check on films. For about 55 bulk oxide glasses at room temperature, it gave a median 0.8 of the measured value, and 0.65 to 1.1 for eight in ten. About a quarter of those were measured as diffusivities, which we multiplied by our own heat capacities. For 19 oxide and nitride films the median was 0.8 too, but that range was 0.5 to 1.6, and it predicted the changes between one laboratory's films no better than assuming none. In–Zn and In–Ga–Zn oxides read 0.45 to 0.75, and no oxide of Hf or Zr could be checked. Other temperatures are nearly unchecked, and the cold values can be much lower still, as Si₃N₄'s was at 100 K.", "at_300_k_w_per_m_k": 0.727, "along_x_y_and_z_at_300_k_w_per_m_k": [0.805, 0.627, 0.747], "by_temperature_w_per_m_k": {"100 K": 0.392, "150 K": 0.524, "200 K": 0.614, "250 K": 0.678, "300 K": 0.727, "400 K": 0.794, "500 K": 0.837, "600 K": 0.865}}, "dielectric_response": {"method": "Perturbation theory in r²SCAN+rVV10 by our DFT code, on a shifted 2×2×2 mesh, with the ions' part from the harmonic modes at Γ. One soft mode can dominate that part in a cell.", "known_error": "These weren't themselves checked against measurements. In 356 oxide cells both constants were a median 2% above those of a method in VASP, whose static constant erred by about 25% against measured oxides. That one was 1.6 to 1.8 times too high for five of nine films with much La or Zr, and only 0.4 to 0.6 of the four highest measured constants, those of Nb₂O₅, SrTa₂O₆, LaLuO₃ and a bismuth borate.", "electronic_dielectric_constant": 2.16, "static_dielectric_constant": 5.61, "mean_born_charges_e": {"Na": 1.06, "O": -1.57, "Si": 2.99}}, "run_times": ["r²SCAN+rVV10 relaxation, perturbation theory with a field and Allen–Feldman sums in our DFT code (99 atoms): 427 s on 16 vCPUs (AMD EPYC)."]}